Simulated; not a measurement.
{"formula": "ScSb", "space_group": "Fm-3m", "property": "shifts of the vibrations at Γ with pressure", "method": {"name": "harmonic modes at Γ, from force constants by displacements in r²SCAN+rVV10, in cells with 2% less and more volume, with the shape and atoms relaxed", "program": "The DFT code, with our own scripts for the modes and their slopes", "known_error": "In our only test on a metal, Sb, the slope was nearly twice the measured one, while in 14 insulators without moments, half of 62 measured slopes, all under 10 cm⁻¹ per GPa, were met within 0.4."}, "notes": ["A Grüneisen parameter is −d ln ν/d ln V, and a slope is that times the frequency over the bulk modulus, both at zero pressure and 0 K.", "In our tests on 20 non-magnetic metals in r²SCAN, 1.5 times the k-points along each axis changed the highest line's Grüneisen parameter by 3% or less in 18, and by 10 and 14% in the other two.", "In our tests, two codes' Grüneisen parameters differed by up to 0.15 for lines above 170 cm⁻¹, and mostly by up to 0.4 for those from 90 to 150, and none under 90 was compared.", "The k-points can move a metal's low modes far: in our tests a denser mesh raised one by half in one metal, and made a large imaginary one real in another.", "The values leave out spin–orbit coupling."], "caution": "Some of these results are doubtful; see the notes after them.", "structure": {"cell": {"a": 5.859}, "sites": [["Sc", "4a", 0, 0, 0], ["Sb", "4b", 0.5, 0.5, 0.5]], "relaxed_in": "r²SCAN+rVV10", "starting_structure": "a measured one from the Crystallography Open Database"}, "values": {"highest_mode_slope_cm-1_per_GPa": 6.1, "highest_mode_gruneisen_parameter": 2.03, "least_gruneisen_parameter_of_modes_from_50_cm-1": 2.03, "modes": [{"frequency_cm-1": 215, "symmetry": "T1u", "allowed_in": "infrared", "gruneisen_parameter": 2.03, "slope_cm-1_per_GPa": 6.1, "kinetic_energy_and_motion": "Sc 73%, Sb 27%"}], "bulk_modulus_GPa": 72}, "measured": ["Measured: bulk modulus 58 GPa.", "Measured: bulk modulus 58 GPa (powder, synchrotron X-ray diffraction under pressure)."], "ground_state": {"method": "r²SCAN+rVV10", "program": "dft", "energy_above_hull_meV_per_atom": 0, "magnetic_order": "none"}, "notes_on_the_results": {"notes": ["If it's really a metal, free electrons largely hide the infrared lines.", "A separate calculation of its harmonic spectrum, by frozen waves, found no imaginary mode at its own wavevectors."]}, "run_times": {"this_property": ["r²SCAN+rVV10 relaxation in a fixed cell, 3 runs (2 atoms, 16×16×16 k-mesh, 1 step): 9 to 13 s each on 4 vCPUs (Intel Xeon), summing to 34 s.", "r²SCAN+rVV10 finite-difference Γ-point phonons with their ground state, 3 runs (2 atoms, 16×16×16 k-mesh): 11 to 33 s each on 16 vCPUs, summing to 76 s.", "Together these used 23 vCPU-minutes."]}}